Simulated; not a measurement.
{"formula": "Rb3La2InO6", "space_group": "C2/m", "property": "effective masses", "method": {"name": "r²SCAN without spin–orbit coupling or phonons, as the bare bands' conductivity masses, averaged over each edge's carriers at 300 K", "program": "The DFT code and BoltzTraP2 26.3.1", "known_error": "In our tests against HSE06 with spin–orbit coupling, r²SCAN's mean masses were 8% off for the electrons of 12 semiconductors and 13% off for the holes of nine, which were mostly too light."}, "notes": ["A carrier's mass is the harmonic mean over directions.", "The distance to the next band is the least at one k-point, among the states within 0.1 eV of the edge.", "Spin–orbit coupling on its heavy atoms can change the masses markedly.", "The remaining notes are on the crystal's structure and ground state.", "The gap in r²SCAN is typically 20 to 30% too narrow, by our tests."], "structure": {"cell": {"a": 6.235, "b": 10.798, "c": 6.85, "beta": 107.57}, "sites": [["Rb", "2a", 0, 0, 0], ["Rb", "4g", 0, 0.3376, 0], ["La", "4h", 0, 0.1669, 0.5], ["In", "2d", 0, 0.5, 0.5], ["O", "4i", 0.2474, 0, 0.6815], ["O", "8j", 0.2166, 0.3438, 0.6815]], "relaxed_in": "r²SCAN", "starting_structure": "a calculated one from the Alexandria database"}, "values": {"electron_mass_mₑ": 0.46, "electron_masses_by_direction_mₑ": {"at 2° from a": 0.44, "along b": 0.46, "at 2° from the normal to the ab plane": 0.49}, "electron_density_of_states_mass_mₑ": 0.45, "effective_density_of_conduction_states_at_300_K_per_cm3": 7.7e+18, "conduction_bottom_at": "Γ", "distance_to_the_next_conduction_band_eV": 1.57, "hole_mass_mₑ": 2.9, "hole_masses_by_direction_mₑ": {"at 4° from a": 2.0, "along b": 2.5, "at 4° from the normal to the ab plane": 7.7}, "hole_density_of_states_mass_mₑ": 9.1, "effective_density_of_valence_states_at_300_K_per_cm3": 6.9e+20, "valence_top_at": "Γ", "distance_to_the_next_valence_band_eV": 0.0}, "ground_state": {"method": "r²SCAN", "program": "dft", "energy_above_hull_meV_per_atom": 52, "magnetic_order": "none"}, "run_times": {"this_property": ["r²SCAN single point with band energies, 5 runs (12 atoms, 45 k-points): from 8 s (bands at 77 k-points) to 27 s (bands at 320 k-points) on 16 vCPUs (Intel Xeon), summing to 85 s.", "r²SCAN single point with band energies (12 atoms, 45 k-points, bands at 1 k-point): 12 s on 4 vCPUs (Intel Xeon).", "BoltzTraP2, band interpolation and Boltzmann transport (12 atoms, 9 bands, 614 irreducible k-points): 7 s on 4 vCPUs (AMD EPYC).", "Together these used 24 vCPU-minutes."]}}